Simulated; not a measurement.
{"material": "Au(001) on VN(110) (rock salt structure)", "family": "metal films on conducting carbides and nitrides", "design": {"metal": "Au(001)", "substrate": "VN(110)"}, "interface": "Au(001) on VN(110) (rock salt structure)", "metal_structure": "fcc", "model": "A clean film on a clean face, at 0 K. It is strained to a common cell with at least six of its atoms to a layer, and never to a smaller one or a multiple of that, even where the two lattices match, so it usually meets the face at many different sites. The work of adhesion is the work to part them, or twice the metal's surface energy if that is less. The contact angle follows from it by the Young–Dupré equation.", "method": "r²SCAN+rVV10 with PAW at 450 eV, in the DFT code. The learned potential PET-MAD searched for the face's reconstruction and the film's placing, and DFT relaxed the lowest that it found, with the ceramic's lower half held and the film's outer layers rigid. There is no dipole correction. Each material's crystal and surface energy, and an insulator's band edges, were calculated once beforehand, and aren't among this design's timed runs.", "check_against_measurements": {"summary": "The work of adhesion was compared with published wetting, mostly read at second hand (Samsonov 1980, Xiao 1996, Nicholas 1998, Frage 2002, and others). Nearly all is of liquid drops, whose works were divided by 0.78, the median ratio of the liquids' measured tensions to the calculated surface energies. Only six pairs on these crystals were scored, too few for a verdict. Changes between Ag, Cu, Co and Ni on TiN were 0.89 J/m² off, against 1.68 for predicting none. The one change of substrate was 2.7 J/m² off, against a single doubtful angle for Co on ZrN, so the least change is supported only for a change of metal. On TiN and TiC, Ag, Cu, Co and Sn came out 0.5 to 1.2 J/m² too high. Pairs that reacted in the laboratory or were disputed were left out, though some are allowed here, such as Co on TiC. The angle was not scored, and the height is unchecked. Those six are all on the rock salt structure. Two that were found later, Cu on Mo₂C and Ag on Ti₂SnC, were missed by 0.1 and 0.2 J/m². The second was calculated to wet fully, so its value is just twice silver's surface energy. The other structures are unchecked, as are films of Sb, Bi and compounds.", "properties": {"work of adhesion": {"bar": "missed, with an error in a change of 1.30 J/m² where at most 0.45 was allowed, on 4 independent changes where 8 were needed", "least_change_taken_as_resolved": "1.5 J/m²"}}}, "caution": "Some of these results are doubtful; see the notes after them.", "work_of_adhesion_J_per_m2": 2.27, "work_to_part_J_per_m2": 2.27, "work_to_part_before_sides_relax_J_per_m2": 2.61, "work_to_part_by_PET_MAD_J_per_m2": 1.51, "contact_angle_degrees": 51, "metal_surface_energy_J_per_m2": 1.39, "ceramic_surface_energy_mean_of_both_faces_J_per_m2": 2.5, "first_layer_above_highest_ceramic_atom_angstrom": 2.25, "first_layer_to_nearest_ceramic_atom": {"Au–V": {"least_angstrom": 2.69, "mean_angstrom": 2.89}, "Au–N": {"least_angstrom": 2.19, "mean_angstrom": 2.77}}, "area_angstrom2": 71.1, "film_principal_strains": [-0.0018, -0.0589], "angle_as_laid_between_film_shortest_in_plane_bond_and_face_shortest_repeat_degrees": 19.5, "k_mesh": [3, 3, 1], "structure_relaxed_by_PET_MAD": {"cell_angstrom": [[-8.682, 0.0, 0.0], [-2.894, -8.185, 0.0], [0.0, 0.0, 27.202]], "elements": ["V", "V", "V", "V", "V", "V", "N", "N", "N", "N", "N", "N", "V", "V", "V", "V", "V", "V", "N", "N", "N", "N", "N", "N", "V", "V", "V", "V", "V", "V", "N", "N", "N", "N", "N", "N", "V", "V", "V", "V", "V", "V", "N", "N", "N", "N", "N", "N", "V", "V", "V", "V", "V", "V", "N", "N", "N", "N", "N", "N", "V", "V", "V", "V", "V", "V", "N", "N", "N", "N", "N", "N", "Au", "Au", "Au", "Au", "Au", "Au", "Au", "Au", "Au", "Au", "Au", "Au", "Au", "Au", "Au", "Au", "Au", "Au", "Au", "Au", "Au", "Au", "Au", "Au", "Au", "Au", "Au", "Au", "Au", "Au", "Au", "Au", "Au", "Au", "Au", "Au"], "positions_angstrom": [[-7.231, -2.046, 5.753], [-4.337, -2.046, 5.753], [-7.231, -6.138, 5.753], [-1.443, -2.046, 5.753], [-4.337, -6.138, 5.753], [-10.125, -6.138, 5.753], [-7.23, -4.092, 5.5], [-4.336, -4.092, 5.5], [-7.23, -8.184, 5.5], [-10.124, -4.092, 5.5], [-4.336, -8.184, 5.5], [-10.124, -8.184, 5.5], [-8.674, -4.096, 6.801], [-5.78, -4.096, 6.801], [-5.78, -0.004, 6.801], [-2.886, -4.096, 6.801], [-2.886, -0.004, 6.801], [-8.674, -0.004, 6.801], [-8.679, -2.05, 6.971], [-5.785, -2.05, 6.971], [-8.679, -6.142, 6.971], [-2.891, -2.05, 6.971], [-5.785, -6.142, 6.971], [-2.891, -6.142, 6.971], [-7.235, -2.046, 8.432], [-4.341, -2.046, 8.432], [-7.235, -6.139, 8.432], [-1.447, -2.046, 8.432], [-4.341, -6.139, 8.432], [-10.129, -6.139, 8.432], [-7.235, -4.093, 8.432], [-4.341, -4.093, 8.432], [-4.341, 0.0, 8.432], [-1.447, -4.093, 8.432], [-1.447, 0.0, 8.432], [-7.235, 0.0, 8.432], [-8.673, -3.919, 9.832], [-5.786, -3.918, 9.831], [-5.789, 0.11, 9.852], [-2.904, -3.913, 9.823], [-2.922, 0.109, 9.858], [-0.002, 0.114, 9.845], [-8.687, -1.948, 9.895], [-5.788, -1.948, 9.892], [-8.686, -6.046, 9.859], [-2.891, -1.946, 9.895], [-5.783, -6.05, 9.86], [-2.894, -6.046, 9.863], [-7.259, -2.015, 11.516], [-4.326, -2.011, 11.52], [-7.23, -6.095, 11.397], [-1.448, -1.986, 11.541], [-4.332, -6.083, 11.428], [-10.148, -6.077, 11.419], [-7.233, -4.026, 11.311], [-4.326, -4.024, 11.31], [-4.347, 0.05, 11.337], [-1.448, -4.01, 11.311], [-1.45, 0.063, 11.327], [-7.249, 0.058, 11.326], [-8.686, -4.047, 12.629], [-5.779, -4.071, 12.604], [-8.693, -7.977, 12.611], [-2.887, -4.036, 12.641], [-5.784, -8.03, 12.636], [-2.896, -8.019, 12.639], [-8.684, -1.963, 12.784], [-5.791, -1.965, 12.737], [-8.686, -6.037, 12.704], [-2.894, -1.957, 12.791], [-5.786, -6.053, 12.706], [-2.894, -6.044, 12.723], [-16.031, -7.548, 14.942], [-13.124, -7.525, 15.043], [-10.254, -7.655, 15.033], [-17.366, -10.131, 14.991], [-14.467, -10.033, 15.278], [-11.591, -10.224, 15.253], [-18.704, -12.707, 14.928], [-12.904, -4.431, 15.038], [-10.04, -4.538, 15.034], [-8.013, -4.009, 17.464], [-14.301, -5.421, 17.31], [-11.601, -6.063, 17.185], [-8.901, -6.684, 17.317], [-15.198, -8.097, 17.482], [-12.547, -8.782, 17.499], [-9.879, -9.428, 17.427], [-16.224, -10.869, 17.43], [-13.563, -11.534, 17.505], [-15.954, -6.06, 19.652], [-13.382, -6.97, 19.652], [-10.81, -7.879, 19.652], [-16.919, -8.788, 19.652], [-14.347, -9.698, 19.652], [-11.774, -10.608, 19.652], [-17.884, -11.517, 19.652], [-12.417, -4.241, 19.652], [-9.845, -5.15, 19.652], [-8.076, -4.241, 21.702], [-14.186, -5.15, 21.702], [-11.614, -6.06, 21.702], [-9.041, -6.97, 21.702], [-15.151, -7.879, 21.702], [-12.578, -8.788, 21.702], [-10.006, -9.698, 21.702], [-16.115, -10.607, 21.702], [-13.543, -11.517, 21.702]]}, "structure_relaxed_by_DFT": {"cell_angstrom": [[-8.682, 0.0, 0.0], [-2.894, -8.185, 0.0], [0.0, 0.0, 27.202]], "elements": ["V", "V", "V", "V", "V", "V", "N", "N", "N", "N", "N", "N", "V", "V", "V", "V", "V", "V", "N", "N", "N", "N", "N", "N", "V", "V", "V", "V", "V", "V", "N", "N", "N", "N", "N", "N", "V", "V", "V", "V", "V", "V", "N", "N", "N", "N", "N", "N", "V", "V", "V", "V", "V", "V", "N", "N", "N", "N", "N", "N", "V", "V", "V", "V", "V", "V", "N", "N", "N", "N", "N", "N", "Au", "Au", "Au", "Au", "Au", "Au", "Au", "Au", "Au", "Au", "Au", "Au", "Au", "Au", "Au", "Au", "Au", "Au", "Au", "Au", "Au", "Au", "Au", "Au", "Au", "Au", "Au", "Au", "Au", "Au", "Au", "Au", "Au", "Au", "Au", "Au"], "positions_angstrom": [[-7.231, -2.046, 5.753], [-4.337, -2.046, 5.753], [-7.231, -6.138, 5.753], [-1.443, -2.046, 5.753], [-4.337, -6.138, 5.753], [-10.125, -6.138, 5.753], [-7.23, -4.092, 5.5], [-4.336, -4.092, 5.5], [-7.23, -8.184, 5.5], [-10.124, -4.092, 5.5], [-4.336, -8.184, 5.5], [-10.124, -8.184, 5.5], [-8.674, -4.096, 6.801], [-5.78, -4.096, 6.801], [-5.78, -0.004, 6.801], [-2.886, -4.096, 6.801], [-2.886, -0.004, 6.801], [-8.674, -0.004, 6.801], [-8.679, -2.05, 6.971], [-5.785, -2.05, 6.971], [-8.679, -6.142, 6.971], [-2.891, -2.05, 6.971], [-5.785, -6.142, 6.971], [-2.891, -6.142, 6.971], [-7.235, -2.046, 8.432], [-4.341, -2.046, 8.432], [-7.235, -6.139, 8.432], [-1.447, -2.046, 8.432], [-4.341, -6.139, 8.432], [-10.129, -6.139, 8.432], [-7.235, -4.093, 8.432], [-4.341, -4.093, 8.432], [-4.341, 0.0, 8.432], [-1.447, -4.093, 8.432], [-1.447, 0.0, 8.432], [-7.235, 0.0, 8.432], [-8.667, -3.986, 9.845], [-5.783, -3.996, 9.844], [-5.794, -0.097, 9.843], [-2.889, -3.983, 9.84], [-2.904, -0.11, 9.847], [-0.003, -0.109, 9.841], [-8.693, -2.048, 9.91], [-5.789, -2.046, 9.904], [-8.685, -6.136, 9.844], [-2.886, -2.045, 9.911], [-5.786, -6.144, 9.844], [-2.895, -6.139, 9.844], [-7.242, -2.052, 11.514], [-4.34, -2.041, 11.518], [-7.238, -6.143, 11.362], [-1.453, -2.042, 11.58], [-4.339, -6.143, 11.373], [-10.135, -6.132, 11.373], [-7.227, -4.093, 11.326], [-4.324, -4.091, 11.316], [-4.352, -0.004, 11.327], [-1.442, -4.078, 11.326], [-1.454, -0.012, 11.327], [-7.255, -0.002, 11.317], [-8.677, -4.259, 12.62], [-5.771, -4.273, 12.604], [-8.704, -8.007, 12.603], [-2.893, -4.268, 12.622], [-5.797, -8.018, 12.621], [-2.899, -8.021, 12.623], [-8.679, -2.047, 12.747], [-5.792, -2.047, 12.711], [-8.686, -6.136, 12.752], [-2.903, -2.046, 12.745], [-5.788, -6.142, 12.753], [-2.896, -6.139, 12.758], [-16.075, -7.59, 14.913], [-13.147, -7.477, 15.02], [-10.296, -7.784, 15.012], [-17.373, -10.2, 14.904], [-14.458, -9.998, 15.125], [-11.605, -10.389, 15.127], [-18.67, -12.814, 14.913], [-12.868, -4.431, 15.01], [-10.018, -4.732, 15.018], [-8.032, -4.083, 17.385], [-14.266, -5.408, 17.235], [-11.584, -6.1, 17.135], [-8.894, -6.763, 17.223], [-15.128, -8.088, 17.389], [-12.505, -8.847, 17.351], [-9.876, -9.522, 17.328], [-16.177, -10.842, 17.327], [-13.555, -11.536, 17.35], [-15.924, -6.089, 19.49], [-13.352, -6.999, 19.49], [-10.779, -7.908, 19.49], [-16.889, -8.818, 19.49], [-14.316, -9.727, 19.49], [-11.744, -10.637, 19.49], [-17.853, -11.546, 19.49], [-12.387, -4.27, 19.49], [-9.814, -5.18, 19.49], [-8.046, -4.27, 21.54], [-14.155, -5.18, 21.54], [-11.583, -6.089, 21.54], [-9.01, -6.999, 21.54], [-15.12, -7.908, 21.54], [-12.548, -8.818, 21.54], [-9.975, -9.727, 21.54], [-16.085, -10.637, 21.54], [-13.512, -11.546, 21.54]]}, "notes_on_the_results": {"known_limit": "The work to part is the strained film's, while the metal's surface energy is the unstrained one. The contact angle, the cap on the work of adhesion and any interface energy therefore mix the two, and may be biased where the strain changes the film's area by over 5%, as it does in this cell. The size of that bias wasn't calculated. ", "warnings": ["The first layer's atoms have moved sideways against one another by 0.8 Å in rms, so that layer has turned or rearranged under the rest of the film, and the results are for that structure. In PET-MAD this placing takes 1.51 J/m² to part, against a median of 1.41 for all 16."]}, "run_times": ["search of a film's placings with PET-MAD (108 atoms): 91 s on 16 vCPUs (Intel Xeon).", "r²SCAN+rVV10 relaxation of a slab, 5 runs (36 to 108 atoms): 36 to 806 s each on 16 vCPUs (AMD EPYC, Intel Xeon)."]}